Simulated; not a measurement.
{"material": "amorphous SiO₂/largely crystalline HfO₂ with an oxide layer of 50% La and 50% Nb", "family": "dipole layers between amorphous silica and largely crystalline hafnia", "design": {"dopant": "La", "codopant": "Nb", "share": 50}, "added_cations_1e14_per_cm2": {"La": 3.63, "Nb": 3.63}, "method": "Learned potentials made this structure. NEP89 quenched the two films, and PET-MAD relaxed them, and then, with every mass set to 25 u, melted the middle of the stack at 5000 K, held it at 3200 K for 4.5 ps, cooled it to 1400 K in 9 ps and then to 100 K, and relaxed it. r²SCAN at 500 eV (PAW, Γ point, dipole correction) then relaxed it for up to 12 steps, towards 0.12 eV/Å. Atoms tagged 0 stayed where the potentials put them, and those tagged 2 moved as one body. The undoped stacks' and crystalline oxides' values were calculated beforehand in the DFT code, with the same PAW files. A threshold shift is the vacuum step of a blank, which is the same stack with a layer of HfO₂, less this stack's.", "check_against_measurements": "This method missed its check: for six elements, differences between mean shifts were 0.32 V off, where 0.25 was allowed and predicting no change gives 0.44. That supports a large change's direction, and not its size. The other quantities are unchecked. No measured shift was compared for Nb.", "limits": "There is no silicon channel, gate metal or fixed charge, and the layer was put at the interface by hand. The potentials have no explicit long-range electrostatics. PET-MAD's energies favour large dipoles more than r²SCAN's do, so it probably exaggerates differences between layers. The slab's free faces can set its gap. The melt's height is fixed by an assumed volume for each oxide, which the added thickness mostly repeats.", "note": "This is one small glass. Its step scatters from glass to glass by 0.6 to 1.2 V, depending on the layer, so only the mean of many is a prediction. A state's shares are as the DFT code divides it among the atoms, and another division would give other shares.", "zero_of_the_shifts": "The blank only adds HfO₂ to HfO₂, which should shift nothing, yet its vacuum step lies 0.26 ± 0.05 V from that of the stack with no layer, for an unknown cause. So the zero of these shifts is unsure by about that much, and those from the blank were mostly more negative than the measured ones.", "threshold_shift_of_all_cells_V": {"mean": -0.347, "standard_error": 0.067, "cells": 127, "mean_from_the_stack_with_no_layer": -0.077}, "r2SCAN": {"vacuum_step_hafnia_less_silica_eV": -0.304, "slab_gap_eV": 3.305, "highest_filled_state_shares": {"O": 0.95, "Si": 0.0, "Hf": 0.05, "La": 0.0, "Nb": 0.0}, "lowest_empty_state_shares": {"O": 0.34, "Si": 0.01, "Hf": 0.06, "La": 0.04, "Nb": 0.56}, "threshold_shift_V": -1.047, "largest_force_left_eV_per_angstrom": 0.086, "dopants": {"La": {"effective_coordination_number": 5.33, "oxygen_bond_angstrom": 2.39, "share_of_its_oxygens_on_Si": 0.41, "share_of_its_oxygens_on_Hf": 0.29}, "Nb": {"effective_coordination_number": 4.5, "oxygen_bond_angstrom": 1.905, "share_of_its_oxygens_on_Si": 0.11, "share_of_its_oxygens_on_Hf": 0.5}}, "Si_O_Si_bridges": 45, "oxygens_on_one_Si": 6, "O_O_bonds": 0}, "structure_from_the_learned_potentials": {"cell_angstrom": [10.5, 10.5, 29.0], "elements": "O O O O Si O O Si O Si O Si O O O O O Si Si O O Si Si Si O Si O O O Si O O O Si Si O O O Si O Si O O Si O Si O O Si O O O O O Si O O O O O O Si O Si Si O O O Si O O Si O O Hf O O O O O Hf O Hf Hf O O O Hf Hf O Hf Hf O O Hf Hf O O O O O O O O O Hf O O Hf Hf O O O O O O O Hf O O O Hf Hf Hf O Hf Hf O O O Hf O O O Hf O O O Hf O Hf O Hf O O O O O O La Nb O O O Nb La Nb O La O La O O Nb O O O O", "tags": "111010101100111010101010011111110101000001110000000000011001110011110001112212122212112122222111111122121221212212112121112111222212211221112122111111111111111111111111", "positions_angstrom": [[4.447, 5.19, 11.665], [8.256, 6.806, 11.6], [9.628, 2.318, 11.897], [5.884, 2.443, 5.362], [0.554, 1.721, 11.365], [0.564, 1.267, 5.277], [7.047, 2.1, 12.202], [8.22, 1.629, 8.162], [8.868, 6.012, 9.189], [4.572, 5.069, 10.08], [4.979, 0.571, 7.127], [3.121, 4.092, 7.545], [6.343, 8.422, 12.024], [0.452, 9.269, 9.566], [0.355, 8.002, 11.877], [8.508, 2.124, 5.122], [7.604, 8.223, 9.498], [9.2, 8.319, 5.739], [1.53, 8.223, 8.891], [8.0, 7.351, 5.133], [6.226, 8.551, 14.834], [5.835, 0.018, 8.38], [7.616, 8.28, 11.109], [1.862, 1.843, 8.639], [3.276, 1.653, 5.493], [4.446, 7.803, 8.884], [8.294, 1.97, 9.734], [3.338, 4.879, 8.981], [10.414, 5.402, 11.339], [1.021, 6.621, 11.288], [8.066, 4.242, 11.044], [1.211, 6.822, 9.668], [7.012, 6.582, 7.41], [8.912, 5.569, 10.745], [3.934, 6.487, 6.032], [3.066, 8.498, 9.41], [9.583, 1.3, 7.359], [5.411, 6.386, 5.337], [4.66, 1.943, 6.312], [0.157, 7.94, 5.09], [6.974, 6.236, 5.809], [0.55, 0.148, 11.782], [3.182, 1.91, 9.594], [8.194, 2.635, 11.208], [1.915, 0.639, 7.548], [9.534, 1.0, 5.755], [1.792, 3.168, 7.677], [2.84, 7.321, 5.172], [8.152, 7.243, 8.37], [7.395, 0.229, 7.974], [2.162, 9.77, 5.287], [4.149, 7.168, 7.473], [7.429, 4.682, 5.491], [3.195, 5.057, 6.257], [1.643, 8.293, 5.67], [4.507, 1.984, 11.873], [5.128, 6.593, 9.734], [9.048, 9.944, 5.488], [7.467, 2.858, 7.404], [7.038, 4.145, 16.278], [5.584, 0.934, 9.698], [5.669, 1.895, 13.061], [4.41, 3.12, 7.401], [1.981, 0.748, 5.902], [4.654, 2.129, 10.24], [0.679, 1.85, 9.75], [5.455, 9.02, 8.682], [1.586, 2.425, 12.359], [7.337, 3.072, 5.796], [9.196, 7.953, 7.342], [1.437, 8.235, 7.266], [10.393, 9.344, 11.106], [7.406, 0.123, 19.512], [1.973, 0.941, 18.117], [2.186, 0.584, 23.482], [0.434, 6.983, 23.906], [3.709, 9.105, 14.932], [2.189, 9.831, 21.898], [9.594, 0.362, 17.906], [5.687, 9.838, 21.894], [9.185, 0.586, 23.48], [5.686, 7.311, 22.095], [9.261, 9.724, 19.655], [5.686, 0.588, 23.479], [7.263, 5.667, 20.582], [4.006, 0.912, 19.629], [5.686, 2.061, 22.089], [2.376, 5.354, 16.402], [7.437, 8.425, 22.378], [7.437, 4.543, 23.851], [5.686, 5.838, 23.483], [0.438, 3.171, 22.38], [3.937, 4.542, 23.855], [0.549, 3.242, 20.181], [5.606, 8.158, 19.261], [0.38, 2.019, 18.583], [2.585, 6.002, 18.417], [2.01, 3.427, 18.049], [7.176, 2.988, 20.326], [1.616, 4.038, 15.061], [0.436, 4.541, 23.851], [9.187, 7.306, 22.085], [0.608, 8.604, 20.264], [7.439, 6.985, 23.905], [5.406, 6.298, 18.808], [7.437, 3.175, 22.377], [2.186, 7.304, 22.092], [9.057, 5.385, 15.043], [3.935, 8.423, 22.382], [0.959, 7.332, 18.371], [7.437, 9.793, 23.853], [0.435, 9.79, 23.849], [0.317, 5.587, 17.139], [2.186, 2.054, 22.09], [5.59, 2.627, 18.463], [3.951, 8.652, 20.253], [3.934, 6.984, 23.91], [5.883, 4.557, 19.726], [9.187, 2.057, 22.091], [5.309, 9.024, 17.503], [3.938, 3.815, 20.19], [3.71, 2.169, 17.858], [3.936, 3.174, 22.38], [2.018, 4.62, 19.778], [9.476, 7.956, 18.51], [2.276, 10.154, 19.836], [2.186, 5.834, 23.484], [5.686, 4.589, 21.896], [3.936, 1.734, 23.906], [3.938, 9.792, 23.855], [2.322, 9.54, 16.306], [7.435, 1.735, 23.904], [9.184, 9.834, 21.895], [0.354, 0.58, 20.044], [6.026, 1.359, 19.969], [9.187, 4.584, 21.894], [0.436, 1.732, 23.909], [0.408, 5.962, 19.868], [8.875, 6.424, 19.952], [6.203, 5.96, 14.347], [9.186, 5.837, 23.478], [7.09, 0.219, 16.438], [0.437, 8.42, 22.377], [2.188, 4.583, 21.899], [9.887, 2.914, 16.923], [5.594, 0.664, 14.053], [3.906, 0.704, 16.46], [4.124, 4.006, 16.658], [8.381, 5.332, 18.285], [4.509, 7.498, 13.38], [9.198, 4.684, 16.749], [5.314, 3.589, 9.912], [5.263, 3.244, 13.957], [9.06, 8.777, 15.521], [5.539, 4.518, 15.374], [8.135, 7.247, 14.137], [5.47, 9.95, 15.755], [8.946, 1.178, 14.725], [2.941, 4.206, 13.031], [2.195, 8.955, 18.256], [0.45, 2.117, 14.575], [0.783, 0.079, 15.639], [1.788, 7.499, 16.324], [8.944, 10.486, 16.103], [7.592, 8.214, 20.209], [2.232, 6.318, 12.254], [3.729, 5.756, 14.869], [8.784, 9.414, 11.365]]}, "structure_after_r2SCAN": {"cell_angstrom": [10.5, 10.5, 29.0], "elements": "O O O O Si O O Si O Si O Si O O O O O Si Si O O Si Si Si O Si O O O Si O O O Si Si O O O Si O Si O O Si O Si O O Si O O O O O Si O O O O O O Si O Si Si O O O Si O O Si O O Hf O O O O O Hf O Hf Hf O O O Hf Hf O Hf Hf O O Hf Hf O O O O O O O O O Hf O O Hf Hf O O O O O O O Hf O O O Hf Hf Hf O Hf Hf O O O Hf O O O Hf O O O Hf O Hf O Hf O O O O O O La Nb O O O Nb La Nb O La O La O O Nb O O O O", "tags": "111010101100111010101010011111110101000001110000000000011001110011110001112212122212112122222111111122121221212212112121112111222212211221112122111111111111111111111111", "positions_angstrom": [[4.51, 5.195, 11.637], [8.239, 6.822, 11.549], [9.625, 2.31, 11.862], [5.884, 2.443, 5.362], [0.545, 1.705, 11.317], [0.564, 1.267, 5.277], [7.039, 2.103, 12.166], [8.22, 1.629, 8.162], [8.861, 6.003, 9.165], [4.603, 5.063, 10.059], [4.979, 0.571, 7.127], [3.121, 4.092, 7.545], [6.312, 8.446, 11.932], [0.458, 9.261, 9.548], [0.375, 7.983, 11.84], [8.508, 2.124, 5.122], [7.617, 8.254, 9.464], [9.2, 8.319, 5.739], [1.528, 8.209, 8.886], [8.0, 7.351, 5.133], [6.199, 8.47, 14.759], [5.835, 0.018, 8.38], [7.613, 8.306, 11.074], [1.862, 1.843, 8.639], [3.276, 1.653, 5.493], [4.454, 7.796, 8.884], [8.293, 1.972, 9.723], [3.348, 4.877, 8.978], [10.394, 5.395, 11.313], [1.018, 6.594, 11.244], [8.053, 4.245, 11.024], [1.186, 6.797, 9.62], [7.012, 6.582, 7.41], [8.896, 5.57, 10.723], [3.934, 6.487, 6.032], [3.065, 8.469, 9.421], [9.583, 1.3, 7.359], [5.411, 6.386, 5.337], [4.66, 1.943, 6.312], [0.157, 7.94, 5.09], [6.974, 6.236, 5.809], [0.563, 0.14, 11.751], [3.179, 1.906, 9.587], [8.185, 2.64, 11.19], [1.915, 0.639, 7.548], [9.534, 1.0, 5.755], [1.792, 3.168, 7.677], [2.84, 7.321, 5.172], [8.152, 7.243, 8.37], [7.395, 0.229, 7.974], [2.162, 9.77, 5.287], [4.149, 7.168, 7.473], [7.429, 4.682, 5.491], [3.195, 5.057, 6.257], [1.643, 8.293, 5.67], [4.499, 1.969, 11.852], [5.165, 6.58, 9.695], [9.048, 9.944, 5.488], [7.467, 2.858, 7.404], [7.033, 4.143, 16.191], [5.582, 0.923, 9.696], [5.675, 1.868, 13.031], [4.41, 3.12, 7.401], [1.981, 0.748, 5.902], [4.655, 2.122, 10.228], [0.653, 1.839, 9.707], [5.444, 9.021, 8.667], [1.585, 2.441, 12.264], [7.337, 3.072, 5.796], [9.196, 7.953, 7.342], [1.437, 8.235, 7.266], [10.401, 9.33, 11.092], [7.426, 0.163, 19.366], [1.951, 0.933, 17.918], [2.14, 0.587, 23.27], [0.388, 6.986, 23.695], [3.688, 9.11, 14.802], [2.144, 9.834, 21.686], [9.59, 0.345, 17.718], [5.641, 9.841, 21.683], [9.14, 0.588, 23.268], [5.641, 7.314, 21.884], [9.235, 9.723, 19.458], [5.64, 0.591, 23.267], [7.184, 5.687, 20.354], [3.964, 0.905, 19.464], [5.64, 2.064, 21.877], [2.343, 5.368, 16.259], [7.392, 8.428, 22.166], [7.391, 4.546, 23.64], [5.64, 5.84, 23.271], [0.392, 3.173, 22.168], [3.892, 4.545, 23.643], [0.496, 3.24, 19.986], [5.567, 8.061, 19.111], [0.356, 1.999, 18.402], [2.539, 6.018, 18.243], [1.948, 3.428, 17.865], [7.131, 2.99, 20.12], [1.609, 4.038, 14.907], [0.391, 4.543, 23.64], [9.141, 7.309, 21.874], [0.576, 8.592, 20.055], [7.394, 6.988, 23.693], [5.346, 6.238, 18.532], [7.392, 3.178, 22.166], [2.141, 7.306, 21.88], [9.052, 5.244, 14.846], [3.89, 8.426, 22.17], [0.909, 7.346, 18.182], [7.391, 9.796, 23.641], [0.389, 9.793, 23.637], [0.283, 5.59, 16.948], [2.141, 2.056, 21.879], [5.575, 2.571, 18.249], [3.898, 8.609, 20.052], [3.889, 6.986, 23.698], [5.842, 4.531, 19.508], [9.142, 2.06, 21.879], [5.288, 8.996, 17.402], [3.893, 3.789, 19.954], [3.673, 2.174, 17.713], [3.89, 3.177, 22.168], [1.956, 4.62, 19.581], [9.427, 7.96, 18.31], [2.253, 10.149, 19.636], [2.14, 5.837, 23.272], [5.64, 4.592, 21.685], [3.89, 1.736, 23.694], [3.892, 9.795, 23.644], [2.272, 9.573, 16.132], [7.39, 1.738, 23.692], [9.138, 9.837, 21.683], [0.339, 0.574, 19.86], [5.995, 1.34, 19.782], [9.142, 4.586, 21.682], [0.391, 1.735, 23.698], [0.361, 5.959, 19.672], [8.83, 6.42, 19.772], [6.193, 5.892, 14.208], [9.14, 5.839, 23.266], [7.122, 0.107, 16.321], [0.392, 8.423, 22.166], [2.143, 4.585, 21.687], [9.846, 2.886, 16.752], [5.626, 0.603, 13.968], [3.924, 0.675, 16.337], [4.083, 4.006, 16.552], [8.355, 5.355, 18.096], [4.5, 7.49, 13.302], [9.174, 4.653, 16.594], [5.321, 3.572, 9.878], [5.262, 3.195, 13.933], [9.125, 8.725, 15.349], [5.526, 4.516, 15.308], [8.117, 7.186, 14.064], [5.471, 9.912, 15.67], [8.855, 1.145, 14.553], [2.989, 4.159, 12.979], [2.15, 8.963, 18.056], [0.306, 2.208, 14.419], [0.736, 0.138, 15.451], [1.737, 7.522, 16.134], [8.976, 10.439, 15.916], [7.547, 8.213, 20.004], [2.255, 6.271, 12.16], [3.732, 5.741, 14.769], [8.798, 9.412, 11.351]]}, "run_times": ["melt and quench of 2 cells with the learned potential PET-MAD, 64 runs (168 atoms): 2,417 to 5,120 s each on 4 vCPUs (AMD EPYC, Intel Xeon).", "r²SCAN relaxation, 127 runs (168 atoms): 125 to 1,059 s each on 16 vCPUs (AMD EPYC, Intel Xeon).", "HSE06 single point, 4 runs (168 atoms): 414 to 1,059 s each on 16 vCPUs (AMD EPYC, Intel Xeon)."]}